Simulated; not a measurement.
{"formula": "CaIrPtGa2", "space_group": "P4/nmm", "property": "plasma frequency and Fermi velocity", "method": {"name": "r²SCAN", "program": "The DFT code and BoltzTraP2 26.3.1", "known_error": "In our tests on 28 metals, its plasma frequencies missed the measured ones by 13% in the median and were mostly too high, most of all in the magnets Fe and FeSn, at 1.7 and 2.6 times the measured."}, "notes": ["BoltzTraP2 interpolated the bands from 126 irreducible k-points. The sums over the Fermi surface are at 300 K, without spin–orbit coupling. The plasma frequency is Drude's, unscreened. All electrons are taken to have one mean free path λ, which isn't calculated. Correlations that make electrons heavier are left out."], "values": {"plasma_frequency_eV": 4.23, "rms_fermi_velocity_1e5_m_per_s": 6.05, "resistivity_times_mean_free_path_1e-16_ohm_m2": 17.4, "lowest_plasma_frequency_eV": 3.86, "highest_plasma_frequency_eV": 4.4, "resistivity_times_mean_free_path_along_best_axis_1e-16_ohm_m2": 15.8, "resistivity_times_mean_free_path_along_worst_axis_1e-16_ohm_m2": 22.0}, "structure": {"origin_choice": 2, "cell": {"a": 4.148, "c": 10.618}, "sites": [["Ca", "2c", 0.25, 0.25, 0.2555], ["Ir", "2c", 0.25, 0.25, 0.6339], ["Pt", "2a", 0.75, 0.25, 0], ["Ga", "2b", 0.75, 0.25, 0.5], ["Ga", "2c", 0.25, 0.25, 0.8643]], "relaxed_in": "r²SCAN", "starting_structure": "a calculated one from the Open Quantum Materials Database"}, "ground_state": {"method": "r²SCAN", "program": "dft", "energy_above_hull_meV_per_atom": 28, "magnetic_order": "none"}, "notes_on_the_results": {"notes": ["The plasma frequency is 4.40 eV in the ab plane and 3.86 along c, with a root mean square of 4.23. On their own k-mesh, these sums have 0.34 states per eV and atom at the Fermi level.", "The resistivity times λ is 15.8 × 10⁻¹⁶ Ω m² in the ab plane and 22.0 along c, with a harmonic mean of 17.4.", "The remaining notes are on the crystal's structure and ground state.", "The crystal lies 28 meV per atom above another structure of this formula, one from OQMD in space group P4/nmm too but with its atoms arranged differently."]}, "run_times": {"this_property": ["r²SCAN single point with band energies (10 atoms, 256 k-points, bands at 50 k-points): 25 s on 4 vCPUs (Intel Xeon).", "r²SCAN single point with band energies, 2 runs (10 atoms, 256 k-points): 14 s (bands at 126 k-points) and 34 s (bands at 320 k-points) on 16 vCPUs (Intel Xeon).", "BoltzTraP2, band interpolation and Boltzmann transport, 2 runs (10 atoms, 10 bands): 5 s (50 irreducible k-points) and 5 s (126 irreducible k-points) on 4 vCPUs (AMD EPYC).", "Together these used 15 vCPU-minutes."]}}